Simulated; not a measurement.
{"material": "amorphous Y₀.₈Si₀.₂O₁.₆ on GaN", "family": "amorphous insulators on GaN and silicon carbide", "design": {"channel": "GaN", "host": "Y", "guest": "Si", "share": 0.2, "nitrogen": 0}, "what": "one periodic stack of amorphous Y₀.₈Si₀.₂O₁.₆ and GaN(0001), with two interfaces", "formula": "Ga120Y32H18N120O73Si8", "method": "Quenched from the melt with the learned potential PET-MAD, and partly relaxed in r²SCAN with the channel's inner planes held. The barriers use this stack's line-up, HSE06 edges for the channel, and dielectric-dependent PBE0 edges for the vibrating glass. The channel is two mirrored halves, whose backs are capped with hydrogen and face each other across a gap.", "check_against_measurements": {"summary": "Barriers for holes were compared with 18 photoemission values from three groups, mostly of simple oxides on GaN. A change of insulator within one group's values was 0.63 eV off, against 1.03 eV for predicting no change, but among the metal oxides alone it was hardly better than predicting no change. Barriers for electrons failed the same check (1.6 eV off, no better than no change), and oxynitrides, the interface's own dipole and the other properties are unchecked.", "properties": {"barrier for holes": {"bar": "missed, with an error in a change of 0.63 eV, where 0.5 was allowed and predicting no change gives 1.03", "least_change_taken_as_resolved": "0.65 eV"}}, "failed": {"barrier for electrons": "an error in a change of 1.63 eV, against a bar of 0.50 and 1.60 for predicting no change"}}, "known_limit": "Against 12 measured cases on GaN and SiC, ten of this method's conduction edges were within about 0.8 eV, as often high as low. MgO's was about 3 eV too low, and that of an oxide of Al and Ti 1.5 eV too high. So a change in the barrier for electrons between insulators was no better than predicting none.", "caveats": ["By our own rule, a cell is partly crystallised if its cations' strongest Bragg peak is over half a perfect crystal's. Glassy ones have 0.15 to 0.4 of it, and some lie between.", "The hybrid's gaps of these glasses can miss those of real films by about 2 eV either way. Silica's is 9.9 eV against a measured 8.9 (Afanas'ev and Stesmans, 2000), and MgO's barriers on GaN are 2.3 eV for holes and 0.1 for electrons, against a measured 1.2 and 2.8 (Supardan and colleagues, 2019)."], "quench_ps": 13.8, "partly_crystallised": false, "strongest_bragg_peak_of_the_cations": 0.276, "barriers_ev": {"electrons": 2.383, "holes": 0.734}, "r2scan_gap_at_one_k_point_ev": 1.863, "largest_force_left_ev_angstrom": 0.537, "structure_from_learned_potential": {"lattice_angstrom": [[9.567, 5.524, 0.0], [-9.567, 5.524, 0.0], [0.0, 0.0, 45.668]], "sites_fractional": [["Ga", 0.0011, 0.5003, 0.6114], ["Ga", 0.1672, 0.8342, 0.6136], ["Ga", 0.9997, 0.0018, 0.6121], ["Ga", 0.1727, 0.3323, 0.6171], ["Ga", 0.3292, 0.6586, 0.6152], ["Ga", 0.3355, 0.1682, 0.611], ["Ga", 0.5013, 0.5018, 0.6159], ["Ga", 0.6714, 0.8385, 0.6165], ["Ga", 0.4987, 0.9966, 0.6154], ["Ga", 0.6655, 0.3319, 0.6102], ["Ga", 0.8331, 0.6639, 0.6149], ["Ga", 0.8349, 0.1706, 0.6163], ["N", 0.1676, 0.6691, 0.6001], ["N", 0.3346, 0.9991, 0.5997], ["N", 0.1675, 0.1677, 0.5993], ["N", 0.335, 0.4976, 0.6005], ["N", 0.499, 0.8288, 0.6019], ["N", 0.5002, 0.336, 0.5995], ["N", 0.6697, 0.6686, 0.6018], ["N", 0.8344, 0.0043, 0.6004], ["N", 0.6654, 0.1631, 0.6002], ["N", 0.834, 0.5018, 0.5989], ["N", 0.9971, 0.8303, 0.6007], ["N", 0.0048, 0.3335, 0.6011], ["Ga", 0.1676, 0.6675, 0.5572], ["Ga", 0.334, 0.9996, 0.5571], ["Ga", 0.1665, 0.1678, 0.557], ["Ga", 0.3332, 0.4993, 0.558], ["Ga", 0.5, 0.8324, 0.5585], ["Ga", 0.4997, 0.3345, 0.5568], ["Ga", 0.6669, 0.6671, 0.5584], ["Ga", 0.8327, 0.0005, 0.5578], ["Ga", 0.6667, 0.165, 0.5575], ["Ga", 0.8338, 0.5012, 0.5565], ["Ga", 0.9993, 0.8324, 0.5575], ["Ga", 0.0009, 0.3321, 0.5581], ["N", 0.0, 0.5, 0.5435], ["N", 0.1667, 0.8333, 0.5435], ["N", 0.0, 0.0, 0.5435], ["N", 0.1667, 0.3333, 0.5435], ["N", 0.3333, 0.6667, 0.5435], ["N", 0.3333, 0.1667, 0.5435], ["N", 0.5, 0.5, 0.5435], ["N", 0.6667, 0.8333, 0.5435], ["N", 0.5, 0.0, 0.5435], ["N", 0.6667, 0.3333, 0.5435], ["N", 0.8333, 0.6667, 0.5435], ["N", 0.8333, 0.1667, 0.5435], ["Ga", 0.0, 0.5, 0.5006], ["Ga", 0.1667, 0.8333, 0.5006], ["Ga", 0.0, 0.0, 0.5006], ["Ga", 0.1667, 0.3333, 0.5006], ["Ga", 0.3333, 0.6667, 0.5006], ["Ga", 0.3333, 0.1667, 0.5006], ["Ga", 0.5, 0.5, 0.5006], ["Ga", 0.6667, 0.8333, 0.5006], ["Ga", 0.5, 0.0, 0.5006], ["Ga", 0.6667, 0.3333, 0.5006], ["Ga", 0.8333, 0.6667, 0.5006], ["Ga", 0.8333, 0.1667, 0.5006], ["N", 0.1667, 0.6667, 0.4866], ["N", 0.3333, 1.0, 0.4866], ["N", 0.1667, 0.1667, 0.4866], ["N", 0.3333, 0.5, 0.4866], ["N", 0.5, 0.8333, 0.4866], ["N", 0.5, 0.3333, 0.4866], ["N", 0.6667, 0.6667, 0.4866], ["N", 0.8333, 1.0, 0.4866], ["N", 0.6667, 0.1667, 0.4866], ["N", 0.8333, 0.5, 0.4866], ["N", 0.0, 0.8333, 0.4866], ["N", 1.0, 0.3333, 0.4866], ["Ga", 0.1667, 0.6667, 0.4438], ["Ga", 0.3333, 1.0, 0.4438], ["Ga", 0.1667, 0.1667, 0.4438], ["Ga", 0.3333, 0.5, 0.4438], ["Ga", 0.5, 0.8333, 0.4438], ["Ga", 0.5, 0.3333, 0.4438], ["Ga", 0.6667, 0.6667, 0.4438], ["Ga", 0.8333, 1.0, 0.4438], ["Ga", 0.6667, 0.1667, 0.4438], ["Ga", 0.8333, 0.5, 0.4438], ["Ga", 0.0, 0.8333, 0.4438], ["Ga", 1.0, 0.3333, 0.4438], ["N", 0.0, 0.5, 0.4298], ["N", 0.1667, 0.8333, 0.4298], ["N", 0.0, 0.0, 0.4298], ["N", 0.1667, 0.3333, 0.4298], ["N", 0.3333, 0.6667, 0.4298], ["N", 0.3333, 0.1667, 0.4298], ["N", 0.5, 0.5, 0.4298], ["N", 0.6667, 0.8333, 0.4298], ["N", 0.5, 0.0, 0.4298], ["N", 0.6667, 0.3333, 0.4298], ["N", 0.8333, 0.6667, 0.4298], ["N", 0.8333, 0.1667, 0.4298], ["Ga", 0.0, 0.5, 0.3869], ["Ga", 0.1667, 0.8333, 0.3869], ["Ga", 0.0, 0.0, 0.3869], ["Ga", 0.1667, 0.3333, 0.3869], ["Ga", 0.3333, 0.6667, 0.3869], ["Ga", 0.3333, 0.1667, 0.3869], ["Ga", 0.5, 0.5, 0.3869], ["Ga", 0.6667, 0.8333, 0.3869], ["Ga", 0.5, 0.0, 0.3869], ["Ga", 0.6667, 0.3333, 0.3869], ["Ga", 0.8333, 0.6667, 0.3869], ["Ga", 0.8333, 0.1667, 0.3869], ["N", 0.1667, 0.6667, 0.3729], ["N", 0.3333, 1.0, 0.3729], ["N", 0.1667, 0.1667, 0.3729], ["N", 0.3333, 0.5, 0.3729], ["N", 0.5, 0.8333, 0.3729], ["N", 0.5, 0.3333, 0.3729], ["N", 0.6667, 0.6667, 0.3729], ["N", 0.8333, 1.0, 0.3729], ["N", 0.6667, 0.1667, 0.3729], ["N", 0.8333, 0.5, 0.3729], ["N", 0.0, 0.8333, 0.3729], ["N", 1.0, 0.3333, 0.3729], ["H", 0.3333, 1.0, 0.3505], ["H", 0.1667, 0.1667, 0.3505], ["H", 0.3333, 0.5, 0.3505], ["H", 0.5, 0.8333, 0.3505], ["H", 0.6667, 0.6667, 0.3505], ["H", 0.6667, 0.1667, 0.3505], ["H", 0.8333, 0.5, 0.3505], ["H", 0.0, 0.8333, 0.3505], ["H", 1.0, 0.3333, 0.3505], ["Ga", 0.9974, 0.5019, 0.0032], ["Ga", 0.1648, 0.8398, 0.998], ["Ga", 0.9967, 0.9987, 0.0033], ["Ga", 0.1661, 0.3377, 0.0002], ["Ga", 0.3293, 0.6675, 0.0002], ["Ga", 0.3313, 0.1695, 0.0001], ["Ga", 0.5014, 0.4985, 0.0005], ["Ga", 0.6622, 0.8338, 0.9985], ["Ga", 0.4983, 0.0007, 0.0023], ["Ga", 0.6684, 0.3299, 0.9982], ["Ga", 0.8329, 0.6628, 0.9985], ["Ga", 0.8351, 0.1661, 0.0034], ["N", 0.1657, 0.6735, 0.014], ["N", 0.3317, 0.0027, 0.0138], ["N", 0.1653, 0.1712, 0.0146], ["N", 0.3341, 0.5022, 0.0138], ["N", 0.4957, 0.8315, 0.0139], ["N", 0.5021, 0.3303, 0.0133], ["N", 0.6673, 0.6685, 0.0131], ["N", 0.8288, 0.9959, 0.015], ["N", 0.6668, 0.1667, 0.0152], ["N", 0.8281, 0.4959, 0.0143], ["N", 0.9969, 0.8302, 0.0141], ["N", 0.0009, 0.3348, 0.0151], ["Ga", 0.1674, 0.6689, 0.0569], ["Ga", 0.3325, 0.0, 0.0567], ["Ga", 0.1671, 0.168, 0.0572], ["Ga", 0.3337, 0.5005, 0.0568], ["Ga", 0.4999, 0.8327, 0.0569], ["Ga", 0.5008, 0.3326, 0.0565], ["Ga", 0.6675, 0.6674, 0.0561], ["Ga", 0.832, 0.9985, 0.0575], ["Ga", 0.6665, 0.1675, 0.0574], ["Ga", 0.8316, 0.4993, 0.057], ["Ga", 0.9996, 0.8317, 0.0568], ["Ga", 0.0007, 0.3335, 0.0577], ["N", 0.0, 0.5, 0.0709], ["N", 0.1667, 0.8333, 0.0709], ["N", 0.0, 0.0, 0.0709], ["N", 0.1667, 0.3333, 0.0709], ["N", 0.3333, 0.6667, 0.0709], ["N", 0.3333, 0.1667, 0.0709], ["N", 0.5, 0.5, 0.0709], ["N", 0.6667, 0.8333, 0.0709], ["N", 0.5, 0.0, 0.0709], ["N", 0.6667, 0.3333, 0.0709], ["N", 0.8333, 0.6667, 0.0709], ["N", 0.8333, 0.1667, 0.0709], ["Ga", 0.0, 0.5, 0.1137], ["Ga", 0.1667, 0.8333, 0.1137], ["Ga", 0.0, 0.0, 0.1137], ["Ga", 0.1667, 0.3333, 0.1137], ["Ga", 0.3333, 0.6667, 0.1137], ["Ga", 0.3333, 0.1667, 0.1137], ["Ga", 0.5, 0.5, 0.1137], ["Ga", 0.6667, 0.8333, 0.1137], ["Ga", 0.5, 0.0, 0.1137], ["Ga", 0.6667, 0.3333, 0.1137], ["Ga", 0.8333, 0.6667, 0.1137], ["Ga", 0.8333, 0.1667, 0.1137], ["N", 0.1667, 0.6667, 0.1278], ["N", 0.3333, 1.0, 0.1278], ["N", 0.1667, 0.1667, 0.1278], ["N", 0.3333, 0.5, 0.1278], ["N", 0.5, 0.8333, 0.1278], ["N", 0.5, 0.3333, 0.1278], ["N", 0.6667, 0.6667, 0.1278], ["N", 0.8333, 1.0, 0.1278], ["N", 0.6667, 0.1667, 0.1278], ["N", 0.8333, 0.5, 0.1278], ["N", 0.0, 0.8333, 0.1278], ["N", 1.0, 0.3333, 0.1278], ["Ga", 0.1667, 0.6667, 0.1706], ["Ga", 0.3333, 1.0, 0.1706], ["Ga", 0.1667, 0.1667, 0.1706], ["Ga", 0.3333, 0.5, 0.1706], ["Ga", 0.5, 0.8333, 0.1706], ["Ga", 0.5, 0.3333, 0.1706], ["Ga", 0.6667, 0.6667, 0.1706], ["Ga", 0.8333, 1.0, 0.1706], ["Ga", 0.6667, 0.1667, 0.1706], ["Ga", 0.8333, 0.5, 0.1706], ["Ga", 0.0, 0.8333, 0.1706], ["Ga", 1.0, 0.3333, 0.1706], ["N", 0.0, 0.5, 0.1846], ["N", 0.1667, 0.8333, 0.1846], ["N", 0.0, 0.0, 0.1846], ["N", 0.1667, 0.3333, 0.1846], ["N", 0.3333, 0.6667, 0.1846], ["N", 0.3333, 0.1667, 0.1846], ["N", 0.5, 0.5, 0.1846], ["N", 0.6667, 0.8333, 0.1846], ["N", 0.5, 0.0, 0.1846], ["N", 0.6667, 0.3333, 0.1846], ["N", 0.8333, 0.6667, 0.1846], ["N", 0.8333, 0.1667, 0.1846], ["Ga", 0.0, 0.5, 0.2275], ["Ga", 0.1667, 0.8333, 0.2275], ["Ga", 0.0, 0.0, 0.2275], ["Ga", 0.1667, 0.3333, 0.2275], ["Ga", 0.3333, 0.6667, 0.2275], ["Ga", 0.3333, 0.1667, 0.2275], ["Ga", 0.5, 0.5, 0.2275], ["Ga", 0.6667, 0.8333, 0.2275], ["Ga", 0.5, 0.0, 0.2275], ["Ga", 0.6667, 0.3333, 0.2275], ["Ga", 0.8333, 0.6667, 0.2275], ["Ga", 0.8333, 0.1667, 0.2275], ["N", 0.1667, 0.6667, 0.2415], ["N", 0.3333, 1.0, 0.2415], ["N", 0.1667, 0.1667, 0.2415], ["N", 0.3333, 0.5, 0.2415], ["N", 0.5, 0.8333, 0.2415], ["N", 0.5, 0.3333, 0.2415], ["N", 0.6667, 0.6667, 0.2415], ["N", 0.8333, 1.0, 0.2415], ["N", 0.6667, 0.1667, 0.2415], ["N", 0.8333, 0.5, 0.2415], ["N", 0.0, 0.8333, 0.2415], ["N", 1.0, 0.3333, 0.2415], ["H", 0.3333, 1.0, 0.2638], ["H", 0.1667, 0.1667, 0.2638], ["H", 0.3333, 0.5, 0.2638], ["H", 0.5, 0.8333, 0.2638], ["H", 0.6667, 0.6667, 0.2638], ["H", 0.6667, 0.1667, 0.2638], ["H", 0.8333, 0.5, 0.2638], ["H", 0.0, 0.8333, 0.2638], ["H", 1.0, 0.3333, 0.2638], ["O", 0.2841, 0.626, 0.6543], ["Y", 0.2175, 0.1182, 0.866], ["O", 0.8516, 0.6299, 0.7315], ["Y", 0.3863, 0.3425, 0.6865], ["O", 0.8024, 0.3478, 0.8889], ["Y", 0.1106, 0.4488, 0.6821], ["O", 0.8249, 0.6314, 0.9591], ["O", 0.3779, 0.7135, 0.7661], ["O", 0.6915, 0.2958, 0.9571], ["O", 0.2619, 0.4889, 0.8518], ["O", 0.3898, 0.9168, 0.7258], ["O", 0.5058, 0.2296, 0.7095], ["Y", 0.569, 0.9125, 0.7438], ["O", 0.848, 0.6703, 0.7974], ["O", 0.7088, 0.0585, 0.712], ["O", 0.9667, 0.1937, 0.8902], ["Y", 0.6245, 0.5517, 0.8058], ["Y", 0.3736, 0.8003, 0.6835], ["O", 0.1056, 0.5035, 0.9143], ["O", 0.1026, 0.3214, 0.7693], ["O", 0.2943, 0.6578, 0.9589], ["Y", 0.0093, 0.7705, 0.7005], ["O", 0.8559, 0.8553, 0.7093], ["O", 0.6524, 0.0401, 0.7859], ["O", 0.3912, 0.2793, 0.8943], ["Y", 0.6532, 0.8668, 0.8102], ["O", 0.2903, 0.7713, 0.8922], ["O", 0.649, 0.6971, 0.8429], ["Si", 0.1427, 0.7501, 0.8779], ["O", 0.1255, 0.054, 0.9142], ["O", 0.0851, 0.6282, 0.8522], ["O", 0.1668, 0.8687, 0.6543], ["O", 0.8311, 0.1786, 0.6563], ["Y", 0.1968, 0.7241, 0.7498], ["Y", 0.3187, 0.0683, 0.7363], ["Si", 0.8252, 0.4717, 0.6654], ["O", 0.5269, 0.0163, 0.9619], ["O", 0.5035, 0.4764, 0.9611], ["O", 0.0122, 0.0108, 0.963], ["Y", 0.4795, 0.8312, 0.9266], ["O", 0.1721, 0.017, 0.6979], ["Si", 0.1769, 0.019, 0.6632], ["Y", 0.839, 0.7434, 0.8719], ["O", 0.1704, 0.3805, 0.9586], ["O", 0.6764, 0.0784, 0.918], ["O", 0.1503, 0.6613, 0.7041], ["O", 0.815, 0.4047, 0.6973], ["Y", 0.8741, 0.5109, 0.9238], ["O", 0.9822, 0.9352, 0.8486], ["Y", 0.7549, 0.1346, 0.872], ["Y", 0.9157, 0.5237, 0.8125], ["Y", 0.8738, 0.0431, 0.686], ["O", 0.1185, 0.1758, 0.8266], ["O", 0.8282, 0.0505, 0.8344], ["Y", 0.6669, 0.66, 0.9356], ["O", 0.9181, 0.9868, 0.7915], ["O", 0.5592, 0.8868, 0.8795], ["O", 0.2916, 0.1697, 0.9598], ["Si", 0.1488, 0.2983, 0.7369], ["O", 0.2582, 0.4455, 0.719], ["O", 0.368, 0.0937, 0.7825], ["O", 0.2107, 0.9098, 0.8632], ["O", 0.5488, 0.3758, 0.7753], ["Y", 0.2626, 0.5717, 0.8066], ["O", 0.4574, 0.6123, 0.9141], ["O", 0.9723, 0.4947, 0.6518], ["O", 0.9318, 0.3369, 0.8293], ["O", 0.4325, 0.7689, 0.8271], ["O", 0.0977, 0.5909, 0.7862], ["Y", 0.4528, 0.5776, 0.7469], ["O", 0.6824, 0.3493, 0.6504], ["Y", 0.4137, 0.9211, 0.8534], ["O", 0.7932, 0.8427, 0.9057], ["O", 0.1896, 0.3337, 0.6574], ["Y", 0.6892, 0.4174, 0.7369], ["Si", 0.9654, 0.0351, 0.8254], ["O", 0.0309, 0.0112, 0.6526], ["Y", 0.5737, 0.2176, 0.8024], ["O", 0.513, 0.7416, 0.7098], ["Si", 0.1505, 0.5145, 0.9477], ["Y", 0.6607, 0.6864, 0.6861], ["Y", 0.8847, 0.2198, 0.7889], ["Y", 0.641, 0.1669, 0.6828], ["O", 0.8209, 0.1494, 0.963], ["O", 0.705, 0.8557, 0.6558], ["O", 0.5782, 0.1359, 0.8495], ["Y", 0.0564, 0.4084, 0.8702], ["O", 0.7851, 0.3422, 0.7774], ["O", 0.6448, 0.829, 0.9582], ["O", 0.4898, 0.9893, 0.6558], ["O", 0.3187, 0.1567, 0.652], ["O", 0.5119, 0.505, 0.6559], ["Y", 0.8989, 0.0455, 0.9257], ["Si", 0.1548, 0.0228, 0.9473], ["Y", 0.3439, 0.3682, 0.9303], ["O", 0.4036, 0.2422, 0.835], ["O", 0.0053, 0.7106, 0.8975], ["Y", 0.3011, 0.2551, 0.7942], ["O", 0.1716, 0.8932, 0.9587], ["O", 0.5524, 0.5008, 0.7158], ["Y", 0.5953, 0.3379, 0.8722], ["O", 0.0127, 0.5059, 0.9632], ["O", 0.3951, 0.487, 0.7929], ["O", 0.6526, 0.7466, 0.7714], ["O", 0.2488, 0.2301, 0.7427], ["O", 0.7071, 0.5432, 0.8994], ["Si", 0.679, 0.1437, 0.9497], ["O", 0.6965, 0.4345, 0.832], ["Y", 0.4594, 0.6533, 0.8675], ["O", 0.0228, 0.2286, 0.7134], ["O", 0.8339, 0.6263, 0.6604], ["O", 0.1067, 0.861, 0.7456], ["Y", 0.8878, 0.8082, 0.7606]]}, "structure_after_r2scan": {"lattice_angstrom": [[9.567, 5.524, 0.0], [-9.567, 5.524, 0.0], [0.0, 0.0, 45.668]], "sites_fractional": [["Ga", 0.0003, 0.4995, 0.6115], ["Ga", 0.1667, 0.8345, 0.613], ["Ga", 0.9991, 0.0016, 0.6119], ["Ga", 0.1738, 0.3331, 0.6175], ["Ga", 0.3294, 0.6589, 0.6152], ["Ga", 0.3357, 0.168, 0.6105], ["Ga", 0.5028, 0.5023, 0.6166], ["Ga", 0.6719, 0.8364, 0.6173], ["Ga", 0.4994, 0.9971, 0.6153], ["Ga", 0.6655, 0.3319, 0.6103], ["Ga", 0.8333, 0.6632, 0.6151], ["Ga", 0.834, 0.1706, 0.6161], ["N", 0.1668, 0.6686, 0.6001], ["N", 0.3349, 0.9989, 0.5994], ["N", 0.1675, 0.168, 0.5992], ["N", 0.3361, 0.498, 0.6007], ["N", 0.5, 0.829, 0.6021], ["N", 0.5005, 0.3362, 0.5996], ["N", 0.6701, 0.6679, 0.6017], ["N", 0.8336, 0.0036, 0.6006], ["N", 0.6651, 0.1636, 0.6], ["N", 0.8339, 0.501, 0.5988], ["N", 0.9969, 0.8305, 0.6004], ["N", 0.0054, 0.3337, 0.6012], ["Ga", 0.1675, 0.6672, 0.5574], ["Ga", 0.3342, 0.9996, 0.5571], ["Ga", 0.1664, 0.168, 0.5571], ["Ga", 0.3335, 0.4991, 0.5583], ["Ga", 0.5003, 0.8324, 0.5588], ["Ga", 0.4999, 0.3349, 0.557], ["Ga", 0.6669, 0.667, 0.5586], ["Ga", 0.8324, 0.0003, 0.558], ["Ga", 0.6666, 0.1651, 0.5575], ["Ga", 0.8338, 0.5012, 0.5566], ["Ga", 0.9989, 0.8323, 0.5574], ["Ga", 0.0012, 0.3322, 0.5582], ["N", 0.0, 0.5, 0.5435], ["N", 0.1667, 0.8333, 0.5435], ["N", 0.0, 0.0, 0.5435], ["N", 0.1667, 0.3333, 0.5435], ["N", 0.3333, 0.6667, 0.5435], ["N", 0.3333, 0.1667, 0.5435], ["N", 0.5, 0.5, 0.5435], ["N", 0.6667, 0.8333, 0.5435], ["N", 0.5, 0.0, 0.5435], ["N", 0.6667, 0.3333, 0.5435], ["N", 0.8333, 0.6667, 0.5435], ["N", 0.8333, 0.1667, 0.5435], ["Ga", 0.0, 0.5, 0.5006], ["Ga", 0.1667, 0.8333, 0.5006], ["Ga", 0.0, 0.0, 0.5006], ["Ga", 0.1667, 0.3333, 0.5006], ["Ga", 0.3333, 0.6667, 0.5006], ["Ga", 0.3333, 0.1667, 0.5006], ["Ga", 0.5, 0.5, 0.5006], ["Ga", 0.6667, 0.8333, 0.5006], ["Ga", 0.5, 0.0, 0.5006], ["Ga", 0.6667, 0.3333, 0.5006], ["Ga", 0.8333, 0.6667, 0.5006], ["Ga", 0.8333, 0.1667, 0.5006], ["N", 0.1667, 0.6667, 0.4866], ["N", 0.3333, 1.0, 0.4866], ["N", 0.1667, 0.1667, 0.4866], ["N", 0.3333, 0.5, 0.4866], ["N", 0.5, 0.8333, 0.4866], ["N", 0.5, 0.3333, 0.4866], ["N", 0.6667, 0.6667, 0.4866], ["N", 0.8333, 1.0, 0.4866], ["N", 0.6667, 0.1667, 0.4866], ["N", 0.8333, 0.5, 0.4866], ["N", 0.0, 0.8333, 0.4866], ["N", 1.0, 0.3333, 0.4866], ["Ga", 0.1667, 0.6667, 0.4438], ["Ga", 0.3333, 1.0, 0.4438], ["Ga", 0.1667, 0.1667, 0.4438], ["Ga", 0.3333, 0.5, 0.4438], ["Ga", 0.5, 0.8333, 0.4438], ["Ga", 0.5, 0.3333, 0.4438], ["Ga", 0.6667, 0.6667, 0.4438], ["Ga", 0.8333, 1.0, 0.4438], ["Ga", 0.6667, 0.1667, 0.4438], ["Ga", 0.8333, 0.5, 0.4438], ["Ga", 0.0, 0.8333, 0.4438], ["Ga", 1.0, 0.3333, 0.4438], ["N", 0.0, 0.5, 0.4298], ["N", 0.1667, 0.8333, 0.4298], ["N", 0.0, 0.0, 0.4298], ["N", 0.1667, 0.3333, 0.4298], ["N", 0.3333, 0.6667, 0.4298], ["N", 0.3333, 0.1667, 0.4298], ["N", 0.5, 0.5, 0.4298], ["N", 0.6667, 0.8333, 0.4298], ["N", 0.5, 0.0, 0.4298], ["N", 0.6667, 0.3333, 0.4298], ["N", 0.8333, 0.6667, 0.4298], ["N", 0.8333, 0.1667, 0.4298], ["Ga", 0.0, 0.5, 0.3869], ["Ga", 0.1667, 0.8333, 0.3869], ["Ga", 0.0, 0.0, 0.3869], ["Ga", 0.1667, 0.3333, 0.3869], ["Ga", 0.3333, 0.6667, 0.3869], ["Ga", 0.3333, 0.1667, 0.3869], ["Ga", 0.5, 0.5, 0.3869], ["Ga", 0.6667, 0.8333, 0.3869], ["Ga", 0.5, 0.0, 0.3869], ["Ga", 0.6667, 0.3333, 0.3869], ["Ga", 0.8333, 0.6667, 0.3869], ["Ga", 0.8333, 0.1667, 0.3869], ["N", 0.1667, 0.6667, 0.3729], ["N", 0.3333, 1.0, 0.3729], ["N", 0.1667, 0.1667, 0.3729], ["N", 0.3333, 0.5, 0.3729], ["N", 0.5, 0.8333, 0.3729], ["N", 0.5, 0.3333, 0.3729], ["N", 0.6667, 0.6667, 0.3729], ["N", 0.8333, 1.0, 0.3729], ["N", 0.6667, 0.1667, 0.3729], ["N", 0.8333, 0.5, 0.3729], ["N", 0.0, 0.8333, 0.3729], ["N", 1.0, 0.3333, 0.3729], ["H", 0.3333, 1.0, 0.3505], ["H", 0.1667, 0.1667, 0.3505], ["H", 0.3333, 0.5, 0.3505], ["H", 0.5, 0.8333, 0.3505], ["H", 0.6667, 0.6667, 0.3505], ["H", 0.6667, 0.1667, 0.3505], ["H", 0.8333, 0.5, 0.3505], ["H", 0.0, 0.8333, 0.3505], ["H", 1.0, 0.3333, 0.3505], ["Ga", 0.9987, 0.5018, 0.0026], ["Ga", 0.1652, 0.8394, 0.9981], ["Ga", 0.9971, 0.9993, 0.003], ["Ga", 0.1679, 0.3381, 0.9999], ["Ga", 0.3301, 0.6677, 0.0001], ["Ga", 0.3318, 0.1696, 0.9993], ["Ga", 0.5013, 0.4978, 0.0002], ["Ga", 0.6633, 0.8345, 0.9984], ["Ga", 0.4996, 0.0016, 0.0017], ["Ga", 0.6697, 0.3302, 0.998], ["Ga", 0.8343, 0.6631, 0.9985], ["Ga", 0.8361, 0.1662, 0.0029], ["N", 0.1663, 0.6733, 0.0139], ["N", 0.3327, 0.0032, 0.0135], ["N", 0.1664, 0.1714, 0.0144], ["N", 0.3351, 0.5028, 0.0138], ["N", 0.4964, 0.8323, 0.0138], ["N", 0.5026, 0.3298, 0.0131], ["N", 0.6677, 0.6682, 0.0129], ["N", 0.8297, 0.9965, 0.015], ["N", 0.668, 0.167, 0.015], ["N", 0.8297, 0.4959, 0.0142], ["N", 0.9978, 0.8311, 0.0142], ["N", 0.0023, 0.3349, 0.0148], ["Ga", 0.1673, 0.6688, 0.0567], ["Ga", 0.3327, 0.0003, 0.0565], ["Ga", 0.1673, 0.1681, 0.057], ["Ga", 0.3338, 0.5005, 0.0567], ["Ga", 0.4999, 0.8329, 0.0567], ["Ga", 0.5008, 0.3324, 0.0563], ["Ga", 0.6674, 0.6674, 0.0559], ["Ga", 0.8321, 0.9986, 0.0574], ["Ga", 0.6667, 0.1675, 0.0572], ["Ga", 0.8318, 0.4992, 0.0568], ["Ga", 0.9996, 0.8318, 0.0567], ["Ga", 0.0009, 0.3335, 0.0574], ["N", 0.0, 0.5, 0.0709], ["N", 0.1667, 0.8333, 0.0709], ["N", 0.0, 0.0, 0.0709], ["N", 0.1667, 0.3333, 0.0709], ["N", 0.3333, 0.6667, 0.0709], ["N", 0.3333, 0.1667, 0.0709], ["N", 0.5, 0.5, 0.0709], ["N", 0.6667, 0.8333, 0.0709], ["N", 0.5, 0.0, 0.0709], ["N", 0.6667, 0.3333, 0.0709], ["N", 0.8333, 0.6667, 0.0709], ["N", 0.8333, 0.1667, 0.0709], ["Ga", 0.0, 0.5, 0.1137], ["Ga", 0.1667, 0.8333, 0.1137], ["Ga", 0.0, 0.0, 0.1137], ["Ga", 0.1667, 0.3333, 0.1137], ["Ga", 0.3333, 0.6667, 0.1137], ["Ga", 0.3333, 0.1667, 0.1137], ["Ga", 0.5, 0.5, 0.1137], ["Ga", 0.6667, 0.8333, 0.1137], ["Ga", 0.5, 0.0, 0.1137], ["Ga", 0.6667, 0.3333, 0.1137], ["Ga", 0.8333, 0.6667, 0.1137], ["Ga", 0.8333, 0.1667, 0.1137], ["N", 0.1667, 0.6667, 0.1278], ["N", 0.3333, 1.0, 0.1278], ["N", 0.1667, 0.1667, 0.1278], ["N", 0.3333, 0.5, 0.1278], ["N", 0.5, 0.8333, 0.1278], ["N", 0.5, 0.3333, 0.1278], ["N", 0.6667, 0.6667, 0.1278], ["N", 0.8333, 1.0, 0.1278], ["N", 0.6667, 0.1667, 0.1278], ["N", 0.8333, 0.5, 0.1278], ["N", 0.0, 0.8333, 0.1278], ["N", 1.0, 0.3333, 0.1278], ["Ga", 0.1667, 0.6667, 0.1706], ["Ga", 0.3333, 1.0, 0.1706], ["Ga", 0.1667, 0.1667, 0.1706], ["Ga", 0.3333, 0.5, 0.1706], ["Ga", 0.5, 0.8333, 0.1706], ["Ga", 0.5, 0.3333, 0.1706], ["Ga", 0.6667, 0.6667, 0.1706], ["Ga", 0.8333, 1.0, 0.1706], ["Ga", 0.6667, 0.1667, 0.1706], ["Ga", 0.8333, 0.5, 0.1706], ["Ga", 0.0, 0.8333, 0.1706], ["Ga", 1.0, 0.3333, 0.1706], ["N", 0.0, 0.5, 0.1846], ["N", 0.1667, 0.8333, 0.1846], ["N", 0.0, 0.0, 0.1846], ["N", 0.1667, 0.3333, 0.1846], ["N", 0.3333, 0.6667, 0.1846], ["N", 0.3333, 0.1667, 0.1846], ["N", 0.5, 0.5, 0.1846], ["N", 0.6667, 0.8333, 0.1846], ["N", 0.5, 0.0, 0.1846], ["N", 0.6667, 0.3333, 0.1846], ["N", 0.8333, 0.6667, 0.1846], ["N", 0.8333, 0.1667, 0.1846], ["Ga", 0.0, 0.5, 0.2275], ["Ga", 0.1667, 0.8333, 0.2275], ["Ga", 0.0, 0.0, 0.2275], ["Ga", 0.1667, 0.3333, 0.2275], ["Ga", 0.3333, 0.6667, 0.2275], ["Ga", 0.3333, 0.1667, 0.2275], ["Ga", 0.5, 0.5, 0.2275], ["Ga", 0.6667, 0.8333, 0.2275], ["Ga", 0.5, 0.0, 0.2275], ["Ga", 0.6667, 0.3333, 0.2275], ["Ga", 0.8333, 0.6667, 0.2275], ["Ga", 0.8333, 0.1667, 0.2275], ["N", 0.1667, 0.6667, 0.2415], ["N", 0.3333, 1.0, 0.2415], ["N", 0.1667, 0.1667, 0.2415], ["N", 0.3333, 0.5, 0.2415], ["N", 0.5, 0.8333, 0.2415], ["N", 0.5, 0.3333, 0.2415], ["N", 0.6667, 0.6667, 0.2415], ["N", 0.8333, 1.0, 0.2415], ["N", 0.6667, 0.1667, 0.2415], ["N", 0.8333, 0.5, 0.2415], ["N", 0.0, 0.8333, 0.2415], ["N", 1.0, 0.3333, 0.2415], ["H", 0.3333, 1.0, 0.2638], ["H", 0.1667, 0.1667, 0.2638], ["H", 0.3333, 0.5, 0.2638], ["H", 0.5, 0.8333, 0.2638], ["H", 0.6667, 0.6667, 0.2638], ["H", 0.6667, 0.1667, 0.2638], ["H", 0.8333, 0.5, 0.2638], ["H", 0.0, 0.8333, 0.2638], ["H", 1.0, 0.3333, 0.2638], ["O", 0.2847, 0.6282, 0.6541], ["Y", 0.1974, 0.1023, 0.8686], ["O", 0.8194, 0.6357, 0.72], ["Y", 0.39, 0.3351, 0.6864], ["O", 0.8056, 0.348, 0.8886], ["Y", 0.1095, 0.4511, 0.6822], ["O", 0.8277, 0.6325, 0.9593], ["O", 0.3787, 0.7217, 0.7679], ["O", 0.6951, 0.2966, 0.957], ["O", 0.2633, 0.49, 0.8523], ["O", 0.386, 0.9154, 0.7257], ["O", 0.4978, 0.2242, 0.7091], ["Y", 0.5697, 0.9077, 0.7434], ["O", 0.7973, 0.5993, 0.7809], ["O", 0.7042, 0.0574, 0.7114], ["O", 0.9687, 0.1862, 0.8884], ["Y", 0.6034, 0.5258, 0.8072], ["Y", 0.3766, 0.8028, 0.683], ["O", 0.1147, 0.5002, 0.9139], ["O", 0.0776, 0.2744, 0.77], ["O", 0.2966, 0.6583, 0.9589], ["Y", 0.0149, 0.7716, 0.6979], ["O", 0.8535, 0.8753, 0.7119], ["O", 0.6444, 0.0348, 0.7855], ["O", 0.3863, 0.2713, 0.8918], ["Y", 0.65, 0.8595, 0.8089], ["O", 0.2905, 0.7721, 0.8929], ["O", 0.6412, 0.6974, 0.8407], ["Si", 0.144, 0.747, 0.8771], ["O", 0.1194, 0.0436, 0.9142], ["O", 0.1002, 0.6329, 0.8501], ["O", 0.1658, 0.8711, 0.6536], ["O", 0.8252, 0.1781, 0.6558], ["Y", 0.1953, 0.711, 0.7477], ["Y", 0.3105, 0.0634, 0.7357], ["Si", 0.8236, 0.4711, 0.6658], ["O", 0.5291, 0.0173, 0.9614], ["O", 0.5025, 0.4733, 0.961], ["O", 0.0084, 0.0078, 0.9628], ["Y", 0.4798, 0.8303, 0.9269], ["O", 0.1707, 0.0175, 0.6973], ["Si", 0.1759, 0.0209, 0.6626], ["Y", 0.8234, 0.7164, 0.8706], ["O", 0.1769, 0.381, 0.9585], ["O", 0.681, 0.0832, 0.9172], ["O", 0.1454, 0.6667, 0.7011], ["O", 0.812, 0.4066, 0.6981], ["Y", 0.8712, 0.5063, 0.9243], ["O", 0.9716, 0.9231, 0.8515], ["Y", 0.7588, 0.1395, 0.8709], ["Y", 0.9075, 0.5163, 0.8102], ["Y", 0.8702, 0.0447, 0.6854], ["O", 0.1171, 0.153, 0.8262], ["O", 0.8302, 0.0503, 0.832], ["Y", 0.667, 0.6593, 0.9363], ["O", 0.9043, 0.9431, 0.7942], ["O", 0.5613, 0.8893, 0.8804], ["O", 0.2896, 0.1667, 0.959], ["Si", 0.1373, 0.301, 0.7367], ["O", 0.2215, 0.47, 0.7273], ["O", 0.3392, 0.0821, 0.7826], ["O", 0.2124, 0.9108, 0.8633], ["O", 0.527, 0.3567, 0.7732], ["Y", 0.2635, 0.5866, 0.8085], ["O", 0.4572, 0.61, 0.9144], ["O", 0.9689, 0.4895, 0.6519], ["O", 0.9215, 0.3348, 0.8303], ["O", 0.435, 0.7762, 0.8286], ["O", 0.0917, 0.5798, 0.7845], ["Y", 0.4393, 0.5733, 0.7471], ["O", 0.681, 0.3486, 0.6506], ["Y", 0.4185, 0.9264, 0.8552], ["O", 0.7858, 0.8313, 0.9048], ["O", 0.1933, 0.3375, 0.6577], ["Y", 0.6915, 0.4329, 0.7393], ["Si", 0.959, 0.0161, 0.826], ["O", 0.03, 0.0127, 0.6523], ["Y", 0.5505, 0.1944, 0.7991], ["O", 0.505, 0.736, 0.7096], ["Si", 0.1551, 0.5132, 0.9475], ["Y", 0.6677, 0.6825, 0.689], ["Y", 0.8716, 0.2102, 0.7912], ["Y", 0.6394, 0.1691, 0.6835], ["O", 0.8222, 0.1478, 0.9626], ["O", 0.708, 0.8492, 0.6564], ["O", 0.5793, 0.1427, 0.8475], ["Y", 0.0569, 0.4102, 0.8701], ["O", 0.7699, 0.3306, 0.7798], ["O", 0.6487, 0.8325, 0.9582], ["O", 0.4909, 0.9913, 0.6556], ["O", 0.3189, 0.1563, 0.6514], ["O", 0.5176, 0.504, 0.6565], ["Y", 0.8925, 0.0352, 0.9244], ["Si", 0.1512, 0.0187, 0.9475], ["Y", 0.3489, 0.3687, 0.9288], ["O", 0.4596, 0.3052, 0.8287], ["O", 0.0019, 0.699, 0.8957], ["Y", 0.2919, 0.2571, 0.7925], ["O", 0.1692, 0.8899, 0.9589], ["O", 0.5367, 0.4943, 0.7167], ["Y", 0.6015, 0.3471, 0.8704], ["O", 0.016, 0.5037, 0.9626], ["O", 0.3825, 0.4867, 0.7928], ["O", 0.6436, 0.7488, 0.7685], ["O", 0.2586, 0.2554, 0.7374], ["O", 0.6985, 0.5326, 0.9023], ["Si", 0.6819, 0.1444, 0.9492], ["O", 0.7482, 0.5177, 0.8408], ["Y", 0.4609, 0.6569, 0.8682], ["O", 0.0246, 0.238, 0.7105], ["O", 0.8368, 0.6266, 0.6585], ["O", 0.0933, 0.84, 0.7434], ["Y", 0.8702, 0.7971, 0.7566]]}, "definitions": "The barrier for holes is the channel's valence edge less the insulator's, and that for electrons is the insulator's conduction edge less the channel's. By our own rule, the glass's valence edge passes over one filled level for every 20 anions, which in oxides usually puts it 0.2 to 0.7 eV under the highest, and with nitrogen can put it further. Its conduction edge passes over up to as many empty levels that are spread over fewer than ten atoms.", "run_times": ["r²SCAN and HSE06 on the channel's crystal (4 atoms): 11 s on 16 vCPUs (Intel Xeon).", "melt, quench and vibrations of the glass with PET-MAD, 6 runs (104 atoms): 2,905 to 3,006 s each on 4 vCPUs (AMD EPYC).", "r²SCAN relaxation of the glass in the DFT code, 6 runs (104 atoms): 149 to 583 s each on 16 vCPUs (AMD EPYC, Intel Xeon).", "levels of the glass in the DFT code, once with HSE06 and twice with dielectric-dependent PBE0, 6 runs (104 atoms): 224 to 432 s each on 16 vCPUs (AMD EPYC, Intel Xeon).", "melt and quench of the insulator on the channel with PET-MAD, 10 runs (281 atoms): 1,035 to 2,093 s each on 16 vCPUs (AMD EPYC).", "r²SCAN relaxation of the stack in the DFT code, 10 runs (371 atoms): 319 to 1,442 s each on 16 vCPUs (AMD EPYC, Intel Xeon)."]}